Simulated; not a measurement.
{"formula": "Rb2NaInBr6", "space_group": "I4/m", "property": "band gap", "method": {"name": "HSE06, without phonons or spin–orbit coupling, but for the values that name the coupling", "program": "dft", "known_error": "In our tests on 31 oxides and halides of Zn, Cd, Ga, In, Ge, Sn or Sb, HSE06's gap was nearly always narrower than the measured one, by 0.55 eV on average."}, "notes": ["The change that spin–orbit coupling makes to the gap is from HSE06 made self-consistent with it."], "values": {"band_gap_eV": 3.51, "gap_type": "direct", "valence_top_at": "Γ", "conduction_bottom_at": "Γ", "least_direct_gap_eV": 3.51, "band_gap_with_spin_orbit_eV": 3.39, "least_direct_gap_with_spin_orbit_eV": 3.39}, "structure": {"cell": {"a": 7.581, "c": 11.276}, "sites": [["Rb", "4d", 0, 0.5, 0.25], ["Na", "2a", 0, 0, 0], ["In", "2b", 0, 0, 0.5], ["Br", "4e", 0, 0, 0.2604], ["Br", "8h", 0.1994, 0.3174, 0]], "relaxed_in": "r²SCAN+rVV10", "starting_structure": "a calculated one from the Open Quantum Materials Database"}, "ground_state": {"method": "r²SCAN+rVV10", "program": "dft", "energy_above_hull_meV_per_atom": 6, "band_gap_eV": 2.87, "magnetic_order": "none"}, "run_times": {"this_property": ["HSE06 single point with band energies (10 atoms, 3×3×3 k-mesh, bands at 5 k-points): 25 s on 16 vCPUs (Intel Xeon).", "r²SCAN+SOC single point with band energies (10 atoms, 3×3×3 k-mesh, with a search for the band edges over many further k-points): 11 s on 16 vCPUs (Intel Xeon).", "HSE06+SOC single point (10 atoms, 3×3×3 k-mesh): 56 s on 16 vCPUs (Intel Xeon).", "r²SCAN single point, 2 runs (10 atoms): 6 s (3×3×3 k-mesh) and 13 s (5×5×5 k-mesh) on 4 vCPUs (Intel Xeon).", "r²SCAN single point with band energies, 2 runs (10 atoms, 3×3×3 k-mesh): 9 s (bands at 16 k-points) and 18 s (bands at 53 k-points) on 4 vCPUs (Intel Xeon).", "Together these used 28 vCPU-minutes."]}}